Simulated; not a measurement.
{"formula": "Ag5PtCl12", "space_group": "P-1", "property": "effective masses", "method": {"name": "r²SCAN+rVV10 without spin–orbit coupling or phonons, as the bare bands' conductivity masses, averaged over each edge's carriers at 300 K", "program": "The DFT code and BoltzTraP2 26.3.1"}, "notes": ["A carrier's mass is the harmonic mean over directions.", "The distance to the next band is the least at one k-point, among the states within 0.1 eV of the edge.", "A density-of-states mass is that of one band with both spins which would hold as many carriers.", "The moments are held in their order, which a real crystal may have lost at 300 K. Another order, even of nearly the same energy, can halve or double a heavy mass.", "Coordinates of k are in the reciprocal axes of the conventional cell.", "The remaining notes are on the crystal's structure and ground state.", "Without a U, the gap in r²SCAN+rVV10 of a compound with moments on an open d shell can be several times too narrow.", "r²SCAN+rVV10 can choose the wrong magnetic order, or give one to a crystal that really has none."], "caution": "Some of these results are doubtful; see the notes after them.", "values": {"electron_mass_mₑ": 5.4, "electron_masses_by_direction_mₑ": {"at 2° from [110]": 2.4, "at 11° from [1−11]": 8.4, "at 26° from [1−10]": 34}, "electron_density_of_states_mass_mₑ": 7.7, "effective_density_of_conduction_states_at_300_K_per_cm3": 5.4e+20, "conduction_bottom_at": "near k = (0.19, 0.07, 0.47)", "distance_to_the_next_conduction_band_of_its_spin_eV": 0.0, "distance_to_the_conduction_bottom_of_the_other_spin_eV": 1.49, "hole_mass_mₑ": 2.5, "hole_masses_by_direction_mₑ": {"along [110]": 0.91, "at 6° from [1−10]": 15, "at 6° from the normal to the ab plane": 36}, "hole_density_of_states_mass_mₑ": 3.2, "effective_density_of_valence_states_at_300_K_per_cm3": 1.4e+20, "valence_top_at": "zone-boundary point k = (0, 0, 0.5)", "distance_to_the_next_valence_band_of_its_spin_eV": 0.02, "distance_to_the_valence_top_of_the_other_spin_eV": 0.12}, "structure": {"cell": {"a": 6.425, "b": 6.432, "c": 11.435, "alpha": 76.82, "beta": 86.9, "gamma": 63.15}, "sites": [["Ag", "1a", 0, 0, 0], ["Ag", "2i", 0.3371, 0.3291, 0.0045], ["Ag", "2i", 0.3165, 0.89, 0.4107], ["Pt", "1g", 0, 0.5, 0.5], ["Cl", "2i", 0.0726, 0.7153, 0.617], ["Cl", "2i", 0.0399, 0.3401, 0.8741], ["Cl", "2i", 0.301, 0.5085, 0.3791], ["Cl", "2i", 0.2726, 0.1354, 0.6165], ["Cl", "2i", 0.2977, -0.0127, 0.1423], ["Cl", "2i", 0.3641, 0.6776, 0.8676]], "relaxed_in": "r²SCAN+rVV10", "starting_structure": "a calculated one from the Alexandria database"}, "ground_state": {"method": "r²SCAN+rVV10", "program": "dft", "energy_above_hull_meV_per_atom": 12, "magnetic_order": "ferromagnetic", "kind_of_order_is_decided_in_this_method": false}, "notes_on_the_results": {"notes": ["HSE06 puts the conduction bottom near k = (−0.01, 0.28, 0.37), so the electrons' masses may differ from these.", "HSE06 puts the valence top at Γ, so the holes' masses may differ from these.", "The gap of these bands, 0.33 eV, is well under HSE06's, 1.14, so their edges may be other states than the real ones, or have other shapes.", "A check of the slopes at some points suggests that the interpolation makes the electrons about 11% too heavy.", "The remaining notes are on the crystal's structure and ground state.", "The crystal's relaxation moved far from the starting structure.", "The crystal's strongest bonds, judged by their lengths, formed layers before its relaxation, and now form a three-dimensional network.", "The magnetic order is undecided, since the lowest states are too close to rank with confidence."], "on_the_method": {"known_error": "We have no test on magnets or on bands as narrow as its electrons', whose masses depend strongly on the functional, and whose real carriers often hop as small polarons."}}, "run_times": {"this_property": ["r²SCAN+rVV10 single point with band energies, 6 runs (18 atoms, 120 k-points, spin-polarised): from 55 s (bands at 74 k-points) to 2.5 min (bands at 269 k-points) on 16 vCPUs (Intel Xeon), summing to 8.7 min.", "BoltzTraP2, band interpolation and Boltzmann transport (18 atoms, 16 bands, 595 irreducible k-points): 9 s on 4 vCPUs (AMD EPYC).", "Together these used 2.3 vCPU-hours."]}}